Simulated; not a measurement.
{"formula": "MgZrPt2Zn2", "space_group": "P-3m1", "property": "orbital make-up of the electronic states", "method": {"name": "r²SCAN, with Löwdin's projections of the states", "program": "our DFT code", "known_error": "In our tests on 61 crystals, our DFT code and VASP agreed within 0.05 eV on a centre and 1 point on a share nine times in ten, but another choice of orbitals often changes a share by 10 to 60% of itself, and typically moves a centre by 0.1 eV, or by 0.3 for an early metal's d and 0.7 for a metal's p."}, "notes": ["Our DFT code projects the states on free atoms' orbitals, made orthogonal by Löwdin's method, and our own script averages over energy, so counts and shares are approximate.", "A shell's centre is the mean energy of the middle 80% of its filled states, over all its element's atoms, and its marks are the means around their 10% and 90% points. Its count includes its share of the bonds, so a formally empty shell has one too.", "In our tests against measurement (in arXiv:1505.05245 and arXiv:2007.11150), r²SCAN put the d states of Zn and Cd 1.6 to 3.2 eV too high.", "Energies are from the Fermi level, and states are counted down to −12 eV, or −17 for Zr 4d and Zn 3d. A shell may have gaps between its marks, so its centre is a mean and needn't be a level. Weight in a distant band can pull a mark far out, and the centre too.", "Densities of states are of both spins, and are converged to about 5%, except beside narrow peaks and in dips. Those at the Fermi level are averaged over about 0.1 eV, so beside a steep edge they take in its tail.", "These states are calculated without spin–orbit coupling, which would split Pt 5d."], "caution": "Some of these results are doubtful; see the notes after them.", "structure": {"cell": {"a": 4.354, "c": 6.069}, "sites": [["Mg", "1a", 0, 0, 0], ["Zr", "1b", 0, 0, 0.5], ["Pt", "2d", "1/3", "2/3", 0.2511], ["Zn", "2d", "1/3", "2/3", 0.7795]], "relaxed_in": "r²SCAN", "starting_structure": "a calculated one from the Alexandria database"}, "values": {"filled_shells": {"Zr 4d": {"electrons_per_atom": 3.2, "centre_eV": -2.68, "lower_mark_eV": -5.8, "upper_mark_eV": -0.3}, "Pt 5d": {"electrons_per_atom": 9.2, "centre_eV": -3.53, "lower_mark_eV": -5.4, "upper_mark_eV": -2.3}, "Zn 3d": {"electrons_per_atom": 10.0, "centre_eV": -7.39, "lower_mark_eV": -7.6, "upper_mark_eV": -6.7}}, "states_at_the_fermi_level_per_eV_per_atom": 0.53, "mean_states_per_eV_per_atom_in_ranges_from_the_fermi_level": {"−1.5 to 0 eV": 0.4, "−0.3 to 0 eV": 0.54, "0 to 0.3 eV": 0.58, "0 to 1.5 eV": 0.47}, "shares_at_the_fermi_level_percent": {"Zr 4d": 40, "Pt 5d": 16, "Zn 3d": 1, "the rest": 43}, "states_at_the_fermi_level_per_eV_per_atom_of_its_element": {"Zr 4d": 1.29, "Pt 5d": 0.26, "Zn 3d": 0.011}}, "ground_state": {"method": "r²SCAN", "program": "our DFT code", "energy_above_hull_meV_per_atom": 78, "magnetic_order": "none"}, "notes_on_the_results": {"notes": ["Within 1.5 eV of the Fermi level the density of states, per eV and atom and averaged over about 0.1 eV, is highest (0.60) at +0.20 eV. Within 1.5 eV of the Fermi level it is lowest (0.32) at the upper end of that range.", "The rest of the states lies in shells that aren't named, such as most elements' outer s, or in no orbital, as between the atoms. At the Fermi level it is so large that the named shells are a poor description. Most metals' empty p shells aren't projected on, so their neighbours' counts and shares take in part of that weight."]}, "run_times": {"this_property": ["Our DFT code, r²SCAN single point with density of states (6 atoms, 600 k-points, 3,179-point k-mesh for the density of states): 16 s on 16 vCPUs (Intel Xeon)."]}}